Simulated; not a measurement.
{"formula": "Sc4CoNi2Pd", "space_group": "R-3m", "property": "electric field gradients and quadrupole couplings", "method": {"name": "r²SCAN", "program": "our DFT code", "known_error": "In our tests on 74 crystals, none a known magnet or with a U, 83 quadrupole couplings lay typically 10% from the measured ones, but small ones can be far off, and in four salts with nearly degenerate d orbitals Fe's Mössbauer splittings were mostly 1.6 to 3 times too large."}, "notes": ["The gradients are for atoms at rest. Vzz is the tensor's principal value of largest size. A coupling is the size of eQVzz/h, for the isotope's tabulated quadrupole moment Q (Stone, IAEA, INDC(NDS)-0833, 2021). A site's number counts its element's sites in the structure's order.", "The gradient at Pd is what is left of large parts that cancel. In our repeats of gradients over 0.3 × 10²¹ V/m² that passed our other checks, our DFT code's and VASP's sizes differed by over a quarter at 3 of 36 sites of Pd and 12 of 55 of Pt.", "The gradient at Ni is less sure than the known error says. In our repeats of gradients over 0.3 × 10²¹ V/m² that passed our other checks, our DFT code's and VASP's sizes differed by over a quarter at 17 of 48 sites of Ni and 12 of 44 of Ir, against 4% of all others.", "The gradients are those of the magnetic state, whose order, uneven filling of the orbitals or slight distortion can give a site a gradient or an asymmetry that the structure's symmetry forbids. Where it makes a site's atoms differ, the largest is given. An NQR line leaves out the hyperfine field of that order, which would split it.", "The remaining notes are on the crystal's structure and ground state.", "r²SCAN puts the magnetic metals Cr, Fe and Co too low in energy beside many of their compounds, so one that has been made can seem unstable, most of all where that element is among its competing phases.", "r²SCAN can give a metal moments that are too large, or that the real one lacks, and can choose the wrong order."], "caution": "Some of these results are doubtful; see the notes after them.", "values": {"sites": {"Sc1": {"Vzz_1e21_V_per_m2": 0.43, "asymmetry": 0.0, "Vzz_axis": "along c (along its bonds to Co and Ni)", "isotope": "45Sc", "quadrupole_coupling_size_MHz": 2.31, "highest_NQR_line_MHz": 0.494}, "Sc2": {"Vzz_1e21_V_per_m2": -0.24, "asymmetry": 0.0, "Vzz_axis": "along c (along its bonds to Ni and Pd)", "isotope": "45Sc", "quadrupole_coupling_size_MHz": 1.28, "highest_NQR_line_MHz": 0.274}, "Co": {"Vzz_1e21_V_per_m2": 1.22, "asymmetry": 0.0, "isotope": "59Co", "quadrupole_coupling_size_MHz": 12.4, "highest_NQR_line_MHz": 2.65}, "Ni": {"Vzz_1e21_V_per_m2": 0.33, "asymmetry": 0.0, "isotope": "61Ni", "quadrupole_coupling_size_MHz": 1.31, "highest_NQR_line_MHz": 0.653}, "Pd": {"Vzz_1e21_V_per_m2": -1.99, "asymmetry": 0.0, "isotope": "105Pd", "quadrupole_coupling_size_MHz": 31.7, "highest_NQR_line_MHz": 9.52}}}, "structure": {"cell": {"a": 4.513, "c": 22.099}, "sites": [["Sc", "6c", 0, 0, 0.1221], ["Sc", "6c", 0, 0, 0.3722], ["Co", "3a", 0, 0, 0], ["Ni", "6c", 0, 0, 0.2507], ["Pd", "3b", 0, 0, 0.5]], "relaxed_in": "r²SCAN", "starting_structure": "a calculated one from the Alexandria database"}, "ground_state": {"method": "r²SCAN", "program": "our DFT code", "energy_above_hull_meV_per_atom": 25, "magnetic_order": "antiferromagnetic"}, "notes_on_the_results": {"notes": ["At Sc2, a coarser mesh of k-points changes the gradient by 6%.", "At Co, Ni and Pd, a coarser mesh of k-points may change the gradient by up to a quarter, or by 0.04 × 10²¹ V/m² where it is small."]}, "run_times": {"this_property": ["Our DFT code, r²SCAN single point with electric field gradients, 2 runs (16 atoms, spin-polarised): 32 s (432 k-points) and 49 s (784 k-points) on 16 vCPUs (AMD EPYC)."]}}